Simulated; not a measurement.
{"formula": "CaSc2Zr3N6", "space_group": "C2/m", "property": "optical response and colour of a metal", "method": {"name": "r²SCAN", "program": "dft", "known_error": "In our tests on 21 metals, its reflectance near 633 nm missed the measured one by 4 percentage points in the median, but by 19 to 28 in copper, TiN and AuAl₂, and in an earlier test by 38 in VN."}, "notes": ["The spectrum is that of independent particles, without local fields or spin–orbit coupling. The free electrons' damping isn't calculated, but taken as 0.1 eV. The transitions between bands are smeared by 0.1 eV, and their lifetimes, which would smooth peaks and dips, are left out.", "A reflectance is a flat surface's at normal incidence, and the colour is that of its mirror reflection in daylight. They and ε are means over polarisations. The film is free-standing and has that mean ε, and the sunlight is AM1.5G. The sphere is far smaller than the wavelength, and a value for a range is a mean over photon energy. The dip is the lowest clear local minimum from 390 to 750 nm, and its place is only rough.", "The lowest plasmon is taken as the first energy at which ε₁ rises through zero with an ε₂ under 2, or under 5 if that zero is sharp. The strongest peak of energy loss can lie far higher."], "values": {"unscreened_plasma_energy_of_free_electrons_eV": 5.05, "least_unscreened_plasma_energy_over_polarisations_eV": 4.84, "polarisation_of_plasmon_and_onset": "none, as they are those of the mean ε", "lowest_plasmon_eV": 1.96, "interband_onset_eV": null, "width_of_clear_window_above_plasmon_eV": 0.74, "reflectance_percent": {"450 nm": 20, "550 nm": 6, "633 nm": 18, "650 nm": 34}, "permittivity_at_633_nm": {"ε1": 0.02, "ε2": 0.76}, "dip_in_reflectance": {"wavelength_nm": 590, "reflectance_percent": 2}, "interband_ε2": {"0.5 eV": 12, "0.75 eV": 4.6, "1 eV": 2.7, "1.25 eV": 1.3, "1.5 eV": 0.75, "2 eV": 0.4, "3 eV": 3.5, "5 eV": 5.0}, "colour_CIELAB": {"L*": 33, "a*": 23, "b*": -29, "C*": 38}, "sunlight_absorbed_by_an_opaque_piece_percent": 45, "daylight_through_a_10_nm_film_percent": 92, "width_of_hyperbolic_range_eV": 0.0, "absorption_of_a_small_sphere_in_water_um2_per_um3": {"400 to 700 nm": 8.5, "700 to 1350 nm": 34}, "mean_interband_ε2_from_800_to_2500_nm": 3.4}, "structure": {"cell": {"a": 14.182, "b": 3.243, "c": 6.532, "beta": 103.45}, "sites": [["Ca", "2a", 0, 0, 0], ["Sc", "4i", 0.3323, 0, 0.6651], ["Zr", "2c", 0, 0, 0.5], ["Zr", "4i", 0.3331, 0, 0.1673], ["N", "4i", 0.1671, 0, 0.5837], ["N", "4i", 0.1732, 0, 0.0854], ["N", "4i", 0.499, 0, 0.2687]], "relaxed_in": "r²SCAN", "starting_structure": "a calculated one from the Alexandria database"}, "ground_state": {"method": "r²SCAN", "program": "dft", "energy_above_hull_meV_per_atom": 28, "magnetic_order": "none"}, "notes_on_the_results": {"notes": ["The free electrons' plasma energy is 5.05 eV (5.3 along b, 5.1 at 34° from c and 4.8 at 20° from a). With the transitions between bands, the lowest plasmon lies at 1.96 eV, where the mean ε₁ rises through zero and ε₂, with the free electrons' part, is 0.76.", "The mean ε₂ of the transitions between bands is already over 1 at 0.3 eV, the lowest energy that is looked at, so no onset is given. But it falls under 1 higher up. Counting only energies below 5 eV, it stays there longest from 1.35 eV, and that stretch ends at 2.69 eV. It stays under 1 from the plasmon up to 2.69 eV, which is a clear window of 0.74 eV.", "At 633 nm, by axis, ε is −0.16 + 0.84i along c, −0.09 + 0.70i along b and 0.32 + 0.72i perpendicular to the bc plane. Depending on the polarisation, the reflectance runs from 9 to 22%, a contrast of 12 points by the unrounded values.", "Between 0.5 and 5 eV, a small sphere of it in water absorbs with its most prominent peak at 1.66 eV, where its cross-section for each volume is 152 μm² per μm³ and ε is −3.6 + 1.1i for the polarisation that absorbs most. The sphere's plasmon needs ε₁ near −3.5 and a small ε₂."]}, "run_times": {"this_property": ["r²SCAN single point with independent-particle optics (12 atoms, 450 k-points, 128 bands, k·p interpolation between the k-points): 62 s on 16 vCPUs (AMD EPYC)."]}}